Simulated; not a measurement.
{"formula": "TiPd3Al", "space_group": "Cmcm", "property": "surface energy and work function", "of": {"face": "(0 1 0)", "termination": "2 Pd, with TiAl at 1.28 Å beneath it as cut"}, "method": {"name": "r²SCAN on a slab", "program": "dft", "known_error": "In our r²SCAN tests, work functions were 0.2 eV too low on average and up to 0.7 (37 faces of 16 crystals), and five elements' mean surface energies within 21% of measurement; compounds' are untested."}, "notes": ["The surface stress is rough: in our test on one face of a metal, it went from 0.8 to 1.9 N/m with the mesh and the thickness.", "The cut breaks 40.0 Pd–Pd (2.81 to 2.83 Å), 10.0 Pd–Al (3.01 Å) and 10.0 Ti–Pd (3.00 Å) bonds per nm², for the two new faces together.", "The slab is bare and stoichiometric. A learned potential (PET-OMat) chose its cut and starting positions, from which r²SCAN relaxed it. A reconstruction may have been missed, and no other thickness was tried."], "values": {"surface_energy_J_per_m2": 1.72, "work_function_eV": 4.7, "tensile_surface_stress_averaged_over_directions_N_per_m": 3.9, "outer_atoms_move_out_from_slab_middle_A": {"Pd": 0.05}}, "structure": {"cell": {"a": 4.479, "b": 14.829, "c": 4.47}, "sites": [["Ti", "4c", 0, 0.1447, 0.25], ["Pd", "4c", 0, 0.5588, 0.25], ["Pd", "4c", 0, 0.7497, 0.25], ["Pd", "4c", 0, 0.9424, 0.25], ["Al", "4c", 0, 0.3555, 0.25]], "relaxed_in": "r²SCAN", "starting_structure": "a calculated one from the Alexandria database", "slab": {"atoms": 20, "thickness_A": 14.8, "surface_cell": {"a": 4.47, "b": 4.48, "gamma": 90.0}}}, "ground_state": {"method": "r²SCAN", "program": "dft", "energy_above_hull_meV_per_atom": 0, "magnetic_order": "none"}, "notes_on_the_results": {"notes": ["The remaining notes are on the crystal's structure and ground state.", "The crystal's relaxation began in space group C2/c with 10 atoms in the primitive cell, and ended within 0.03 Å of the higher symmetry of space group Cmcm."]}, "run_times": {"this_property": ["The learned potential PET-OMat, first guess at the structure, which DFT may not use (10 atoms): 9 s on 4 vCPUs (Intel Xeon).", "The learned potential PET-OMat, screening and relaxations of candidate slabs, 4 runs (at most 112 atoms): from 22 s (1 face) to 2.8 min (14 faces) on 16 vCPUs, summing to 4.4 min.", "r²SCAN relaxation in a fixed cell, 3 runs (cell with vacuum): from 37 s (20 atoms, 81 k-points, 4 steps) to 4.3 min (30 atoms, 45 k-points, 5 steps) on 16 vCPUs (Intel Xeon), summing to 5.9 min.", "r²SCAN single point, 6 runs: from 43 s (10 atoms, 1,365 k-points) to 3.6 min (30 atoms, 91 k-points, cell with vacuum) on 16 vCPUs (Intel Xeon), summing to 10 min.", "Together these used 5.5 vCPU-hours.", "These runs were for 3 cuts of its faces together."]}}